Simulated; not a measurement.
{"formula": "AsI3", "space_group": "R-3", "property": "the cohesive energy, and the share of it that comes from correlation", "method": {"name": "AFQMC on cohesion, starting from the crystal as relaxed in r²SCAN+rVV10", "program": "Our DFT code; VASP 6.6.1", "as_run": ["Our DFT code calculated the energy by auxiliary-field quantum Monte Carlo (AFQMC) for the structure that r²SCAN+rVV10 relaxed, in a supercell of 8 atoms at one k-point, with a basis made from PBEsol's orbitals. VASP carried it to the infinite crystal by the random-phase approximation (RPA) on Hartree–Fock orbitals."], "by_quantity": ["cohesive energy: AFQMC"], "in_general": "Auxiliary-field quantum Monte Carlo (AFQMC), without a constraint, in a supercell of up to 168 electrons, carried to the infinite crystal by Hartree–Fock and the random-phase approximation (RPA). It leaves out vibrations and spin–orbit coupling. Our DFT code does the random walk, with harder atomic datasets than a ground state's, at their own cutoff. VASP gives Hartree–Fock and the RPA. Our own scripts choose the supercells, extrapolate in the basis and the k-mesh, and add the parts.", "caveats": ["The error is judged from tests against measurements, the walk's noise and the supercell's shape."]}, "notes": ["Our DFT code calculated the energy by auxiliary-field quantum Monte Carlo (AFQMC) for the structure that r²SCAN+rVV10 relaxed, in a supercell of 8 atoms at one k-point, with a basis made from PBEsol's orbitals. VASP carried it to the infinite crystal by the random-phase approximation (RPA) on Hartree–Fock orbitals.", "All of these leave out spin–orbit coupling, which lowers a free atom of I. That would make a measured cohesive energy lower by up to 0.23 eV per atom, which the error doesn't include.", "The error is judged from tests against measurements, the walk's noise and the supercell's shape. Much of it cancels between two forms of one formula, whose corrections have differed by about 0.02 eV per atom in our runs. The walk had 169 orbitals, and was carried to a complete basis by walking with more for each electron in the same cell. The last part of that way is by a rule that we fitted on smaller crystals and free atoms. It adds 0.50 eV per atom to the crystal's energy, which the free atoms' calculated part largely cancels."], "caution": "Some of these results are doubtful; see the notes after them.", "values": {"cohesive_energy_by_AFQMC_in_eV_per_atom": 2.01, "correction_by_AFQMC_to_the_cohesive_energy_in_eV_per_atom": -0.04, "share_of_the_cohesive_energy_that_comes_from_correlation_in_%": 86}, "structure": {"cell": {"a": 7.156, "c": 20.419}, "sites": [["As", "6c", 0, 0, 0.1824], ["I", "18f", 0.0055, 0.3251, 0.7495]], "relaxed_in": "r²SCAN+rVV10", "starting_structure": "a measured one from the Crystallography Open Database"}, "notes_on_the_results": {"notes": ["Cohesive energy by AFQMC: 2.01 ± 0.09 eV per atom, from free atoms that are calculated in the same way, without zero-point motion.", "r²SCAN+rVV10 itself gives 2.05 eV per atom, so the correction by AFQMC is −0.04 ± 0.09.", "That correction is no more than its error, so it doesn't settle whether the two methods disagree.", "On the same structure, Hartree–Fock gives 0.28 eV per atom, and with the RPA's correlation on its orbitals it gives 1.52. The walk adds 0.49 to that, since the RPA overstates the free atoms' correlation more than the crystal's. So correlation gives 86 ± 1% of the cohesive energy."], "on_the_method": {"uncertainty_of_the_calculation": {"cohesive energy": "0.09 eV per atom"}}}, "run_times": {"this_calculation": ["Our DFT code, PBEsol ground state (8 atoms, 18 k-points): 4 s on 4 vCPUs (AMD EPYC).", "Our DFT code, free-projection AFQMC energy with its PBEsol orbitals, 2 runs (8 atoms, 1 k-point, 52 correlated electrons): 8.5 min (169 orbitals, statistical error of 1.4 meV per atom) and 24 min (312 orbitals, statistical error of 0.8 meV per atom) on 32 vCPUs."]}}